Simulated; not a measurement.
{"material": "amorphous Al₀.₇Si₀.₃O₁.₆₅ on Si", "family": "amorphous insulators on silicon, germanium and other cubic channels", "design": {"channel": "Si", "host": "Al", "guest": "Si", "share": 0.3, "nitrogen": 0}, "what": "one cell of amorphous Al₀.₇Si₀.₃O₁.₆₅", "formula": "Al32O76Si14", "method": "Quenched from the melt with the learned potential PET-MAD, which also gave the vibrations, and relaxed with its cell in r²SCAN (our DFT code). The gap with vibrations is from one snapshot, so its difference from the gap at rest is noisy. A gap is at Γ. It passes over one filled level for every 20 anions, and up to as many empty ones that are spread over fewer than ten atoms. Our DFT code is version 0.2.0, and VASP is version 6.6.1, in our patched build r10. PET-MAD gives forces in two ways, as the gradient of its energy and by a quicker direct prediction, which needn't agree with it. This cell was quenched with the gradient, and the glasses in the method's own check against measurements with the direct forces. The optical permittivity is from r²SCAN in VASP.", "check_against_measurements": {"summary": "This method failed its check, against internal photoemission from one group on 12 channels and photoemission from seven groups on silicon. Between channels, a change in the insulator's conduction edge over the channel's valence edge was 0.68 eV off (root mean square), where 0.5 was allowed and predicting no change gives 0.70. A change of insulator was 0.69 eV off for electrons, against 0.64, and 0.87 for holes, against 0.92. Without silica, both were about twice as far off as predicting no change. Against internal photoemission, the conduction edges of insulators other than silica lay 0.5 eV too low on silicon, on average, and 0.5 eV too high on germanium. Barriers for holes were 0.7 eV too high on average, and Al₂O₃'s and HfO₂'s on silicon 0.9 to 2.3 eV too high. Nine of the alloy channels weren't compared, SiGe among them. The channel's gap, which the barrier for electrons subtracts, is unchecked, as are the density, the permittivity and the bonds.", "properties": {}}, "caveats": ["By our own rule, a cell is partly crystallised if its cations' strongest Bragg peak is over half a perfect crystal's. Glassy ones have 0.15 to 0.4 of it, and some lie between.", "The hybrid's gaps of these glasses can miss those of real films by about 2 eV either way. Silica's is 9.9 eV against a measured 8.9 (Afanas'ev and Stesmans, 2000)."], "quench_ps": 13.8, "partly_crystallised": false, "density_g_cm3": 2.53, "optical_permittivity_zz": 2.377, "gap_ev": {"r2scan": 4.867, "hse06": 5.927, "dielectric_dependent_pbe0": 8.395, "dielectric_dependent_pbe0_with_vibrations": 8.045}, "cations": {"Al": {"anions_around": 4.5, "median_bond_angstrom": 1.804}, "Si": {"anions_around": 4.0, "median_bond_angstrom": 1.622}}, "largest_force_left_ev_angstrom": 0.014, "structure_from_learned_potential": {"lattice_angstrom": [[11.848, 0.0, 0.0], [0.0, 11.848, 0.0], [0.0, 0.0, 11.848]], "sites_fractional": [["Al", 0.7048, 0.5455, 0.5377], ["O", 0.095, 0.0857, 0.3579], ["O", 0.4869, 0.5093, 0.8442], ["O", 0.1717, 0.7428, 0.2712], ["Si", 0.5373, 0.0784, 0.7838], ["Al", 0.5485, 0.7599, 0.5587], ["O", 0.0706, 0.8852, 0.7217], ["Si", 0.7611, 0.9543, 0.3884], ["Al", 0.161, 0.0581, 0.8598], ["Al", 0.6544, 0.7091, 0.3762], ["Si", 0.5436, 0.7222, 0.1444], ["O", 0.0677, 0.8766, 0.4406], ["O", 0.0387, 0.3117, 0.8103], ["O", 0.6061, 0.2227, 0.4749], ["O", 0.6464, 0.5044, 0.6688], ["Al", 0.7331, 0.2451, 0.8114], ["Al", 0.9484, 0.646, 0.8935], ["O", 0.2771, 0.3832, 0.7884], ["Al", 0.8903, 0.5733, 0.3217], ["Si", 0.334, 0.4126, 0.6618], ["O", 0.9176, 0.5167, 0.8395], ["Si", 0.3589, 0.0526, 0.1654], ["O", 0.2959, 0.1402, 0.2423], ["O", 0.9735, 0.6514, 0.4431], ["O", 0.1991, 0.7507, 0.0621], ["O", 0.8371, 0.2252, 0.495], ["O", 0.6128, 0.7325, 0.8699], ["O", 0.9504, 0.4365, 0.3667], ["O", 0.141, 0.133, 0.7355], ["O", 0.2831, 0.9393, 0.1365], ["O", 0.4989, 0.9528, 0.8057], ["O", 0.746, 0.4024, 0.4698], ["O", 0.6592, 0.0925, 0.0901], ["Al", 0.8612, 0.7329, 0.5], ["O", 0.7628, 0.9344, 0.9436], ["O", 0.47, 0.0414, 0.4612], ["O", 0.1571, 0.3098, 0.3458], ["O", 0.7718, 0.6124, 0.4054], ["O", 0.7022, 0.9876, 0.2662], ["Al", 0.2528, 0.7011, 0.9162], ["Si", 0.565, 0.4359, 0.7479], ["O", 0.8653, 0.8464, 0.6158], ["O", 0.9824, 0.6349, 0.0402], ["Si", 0.1029, 0.7556, 0.7385], ["Al", 0.1799, 0.2643, 0.7916], ["Al", 0.0373, 0.5689, 0.5468], ["O", 0.1141, 0.5295, 0.2121], ["Al", 0.9571, 0.9532, 0.6624], ["Al", 0.3558, 0.4462, 0.9089], ["Si", 0.869, 0.6387, 0.1238], ["O", 0.6345, 0.6949, 0.2384], ["O", 0.0783, 0.179, 0.1435], ["O", 0.7654, 0.8193, 0.4123], ["O", 0.9426, 0.4645, 0.6056], ["Al", 0.2937, 0.8052, 0.2128], ["O", 0.9853, 0.044, 0.5455], ["O", 0.8728, 0.0947, 0.1081], ["Al", 0.906, 0.3693, 0.4932], ["Al", 0.446, 0.9281, 0.3731], ["O", 0.8387, 0.7427, 0.8381], ["O", 0.4245, 0.7517, 0.2022], ["O", 0.7418, 0.2298, 0.2979], ["O", 0.4646, 0.3803, 0.6703], ["Al", 0.5094, 0.8103, 0.7852], ["Al", 0.7487, 0.0744, 0.9669], ["O", 0.051, 0.9565, 0.0994], ["Al", 0.1889, 0.8014, 0.4083], ["Al", 0.1708, 0.8978, 0.0429], ["O", 0.2654, 0.3233, 0.5876], ["O", 0.5283, 0.618, 0.0602], ["O", 0.5885, 0.6346, 0.493], ["O", 0.6583, 0.115, 0.8417], ["Si", 0.3088, 0.6836, 0.63], ["O", 0.9441, 0.6962, 0.2297], ["Si", 0.3751, 0.1976, 0.9492], ["O", 0.3189, 0.5467, 0.6379], ["Al", 0.7325, 0.7932, 0.9467], ["Al", 0.6005, 0.9684, 0.151], ["O", 0.2823, 0.562, 0.9444], ["Si", 0.7236, 0.2701, 0.4268], ["O", 0.1353, 0.4804, 0.4731], ["O", 0.0274, 0.2771, 0.5483], ["O", 0.7936, 0.6505, 0.6069], ["Al", 0.0965, 0.4474, 0.3248], ["O", 0.8883, 0.9964, 0.362], ["Al", 0.7612, 0.1212, 0.202], ["Al", 0.9309, 0.1739, 0.6032], ["O", 0.0507, 0.6653, 0.6547], ["Al", 0.1543, 0.331, 0.4959], ["O", 0.0298, 0.1001, 0.9377], ["Al", 0.9365, 0.4108, 0.7477], ["O", 0.4016, 0.7418, 0.8815], ["O", 0.472, 0.9954, 0.2293], ["O", 0.4037, 0.1065, 0.048], ["O", 0.3092, 0.8774, 0.3549], ["Al", 0.505, 0.6405, 0.9221], ["O", 0.7787, 0.7061, 0.053], ["O", 0.9132, 0.0834, 0.7286], ["Al", 0.7723, 0.7591, 0.7046], ["O", 0.5429, 0.8267, 0.4245], ["O", 0.3925, 0.3266, 0.9832], ["O", 0.4439, 0.1637, 0.8359], ["O", 0.6947, 0.0218, 0.4871], ["Si", 0.0156, 0.999, 0.4181], ["O", 0.4311, 0.7475, 0.6491], ["O", 0.2407, 0.7323, 0.7407], ["O", 0.0856, 0.7121, 0.8679], ["Al", 0.157, 0.1803, 0.2672], ["O", 0.589, 0.8411, 0.0817], ["O", 0.5617, 0.1057, 0.6524], ["Al", 0.9523, 0.184, 0.8374], ["O", 0.8494, 0.2844, 0.7195], ["O", 0.6309, 0.8087, 0.6724], ["O", 0.2096, 0.9328, 0.909], ["Si", 0.0075, 0.0837, 0.0792], ["O", 0.8269, 0.1989, 0.9189], ["Si", 0.5786, 0.0946, 0.5183], ["Al", 0.0882, 0.6653, 0.1658], ["O", 0.2412, 0.1842, 0.9118], ["O", 0.6313, 0.3441, 0.8195], ["O", 0.8313, 0.5279, 0.1894], ["O", 0.2452, 0.7204, 0.5181]]}, "structure_after_r2scan": {"lattice_angstrom": [[11.822, 0.022, 0.227], [0.022, 11.609, -0.243], [0.227, -0.243, 11.833]], "sites_fractional": [["Al", 0.7006, 0.5507, 0.5441], ["O", 0.1049, 0.0808, 0.3522], ["O", 0.4781, 0.4968, 0.8447], ["O", 0.1764, 0.7395, 0.2723], ["Si", 0.5418, 0.0725, 0.7877], ["Al", 0.5434, 0.7684, 0.5584], ["O", 0.0704, 0.9085, 0.7344], ["Si", 0.7693, 0.9537, 0.3759], ["Al", 0.1415, 0.0352, 0.8436], ["Al", 0.6537, 0.7034, 0.3745], ["Si", 0.5438, 0.6976, 0.1461], ["O", 0.0777, 0.8768, 0.4473], ["O", 0.0351, 0.3282, 0.8275], ["O", 0.6112, 0.2289, 0.5026], ["O", 0.6345, 0.5174, 0.6747], ["Al", 0.7406, 0.2407, 0.8045], ["Al", 0.927, 0.665, 0.9091], ["O", 0.2738, 0.3747, 0.7814], ["Al", 0.8935, 0.5687, 0.321], ["Si", 0.3344, 0.4074, 0.6561], ["O", 0.8977, 0.5369, 0.8405], ["Si", 0.371, 0.0483, 0.1568], ["O", 0.3092, 0.1403, 0.2392], ["O", 0.974, 0.6524, 0.442], ["O", 0.1991, 0.7503, 0.0626], ["O", 0.8424, 0.2276, 0.4985], ["O", 0.6115, 0.7264, 0.8693], ["O", 0.9535, 0.4333, 0.3677], ["O", 0.1042, 0.14, 0.743], ["O", 0.2853, 0.9376, 0.134], ["O", 0.5, 0.9508, 0.8274], ["O", 0.7508, 0.4086, 0.4859], ["O", 0.6537, 0.1161, 0.0995], ["Al", 0.8561, 0.7337, 0.496], ["O", 0.7285, 0.9424, 0.9942], ["O", 0.4774, 0.0507, 0.4485], ["O", 0.1631, 0.3091, 0.3418], ["O", 0.7728, 0.6112, 0.406], ["O", 0.7147, 0.9868, 0.2545], ["Al", 0.253, 0.7049, 0.9148], ["Si", 0.5607, 0.4295, 0.742], ["O", 0.864, 0.8515, 0.6115], ["O", 0.0002, 0.618, 0.0404], ["Si", 0.0945, 0.7697, 0.7494], ["Al", 0.17, 0.2644, 0.8021], ["Al", 0.0382, 0.5796, 0.5486], ["O", 0.1203, 0.5239, 0.2113], ["Al", 0.9541, 0.9593, 0.6587], ["Al", 0.3432, 0.4415, 0.9065], ["Si", 0.884, 0.6256, 0.1213], ["O", 0.626, 0.6632, 0.2412], ["O", 0.0877, 0.1766, 0.1402], ["O", 0.7656, 0.8175, 0.4029], ["O", 0.9499, 0.4736, 0.6129], ["Al", 0.2951, 0.8039, 0.208], ["O", 0.99, 0.0493, 0.5454], ["O", 0.8712, 0.1091, 0.1105], ["Al", 0.9123, 0.374, 0.4995], ["Al", 0.4545, 0.9312, 0.3608], ["O", 0.8267, 0.7744, 0.8399], ["O", 0.4219, 0.7384, 0.1932], ["O", 0.7366, 0.2383, 0.3113], ["O", 0.4649, 0.3736, 0.6609], ["Al", 0.5089, 0.8071, 0.7896], ["Al", 0.7449, 0.0913, 0.9754], ["O", 0.044, 0.9547, 0.1003], ["Al", 0.1992, 0.7996, 0.41], ["Al", 0.17, 0.8996, 0.0451], ["O", 0.2734, 0.3208, 0.5716], ["O", 0.5317, 0.5962, 0.0519], ["O", 0.5866, 0.6371, 0.4954], ["O", 0.6643, 0.1094, 0.8418], ["Si", 0.3061, 0.6852, 0.6356], ["O", 0.9466, 0.693, 0.2291], ["Si", 0.3657, 0.1898, 0.9414], ["O", 0.3178, 0.5462, 0.6433], ["Al", 0.7188, 0.7908, 0.9601], ["Al", 0.6268, 0.9606, 0.1259], ["O", 0.2661, 0.5609, 0.9359], ["Si", 0.726, 0.2742, 0.4432], ["O", 0.1379, 0.4858, 0.4726], ["O", 0.0323, 0.2814, 0.5481], ["O", 0.7916, 0.6551, 0.6085], ["Al", 0.1015, 0.4468, 0.3251], ["O", 0.9, 0.9893, 0.3594], ["Al", 0.7547, 0.1349, 0.2055], ["Al", 0.9329, 0.1812, 0.6073], ["O", 0.0486, 0.6874, 0.6522], ["Al", 0.1589, 0.3333, 0.4912], ["O", 0.0212, 0.0923, 0.9375], ["Al", 0.9373, 0.4238, 0.7561], ["O", 0.4019, 0.7357, 0.8841], ["O", 0.4842, 0.9856, 0.2105], ["O", 0.4022, 0.0995, 0.0347], ["O", 0.317, 0.878, 0.3508], ["Al", 0.5045, 0.6316, 0.919], ["O", 0.8095, 0.6934, 0.0303], ["O", 0.8948, 0.0857, 0.7282], ["Al", 0.7674, 0.7699, 0.7059], ["O", 0.5429, 0.8272, 0.4212], ["O", 0.3657, 0.3223, 0.9838], ["O", 0.4494, 0.169, 0.8308], ["O", 0.7004, 0.0258, 0.4763], ["Si", 0.024, 0.9976, 0.4171], ["O", 0.4264, 0.7532, 0.6546], ["O", 0.232, 0.7347, 0.7506], ["O", 0.061, 0.7333, 0.8747], ["Al", 0.1668, 0.1764, 0.2619], ["O", 0.606, 0.8112, 0.0871], ["O", 0.5624, 0.0774, 0.6524], ["Al", 0.9586, 0.1855, 0.8361], ["O", 0.8589, 0.2914, 0.718], ["O", 0.6257, 0.815, 0.6735], ["O", 0.2081, 0.9244, 0.9077], ["Si", 0.0056, 0.0855, 0.08], ["O", 0.8271, 0.2074, 0.9181], ["Si", 0.5821, 0.0932, 0.5188], ["Al", 0.0961, 0.6595, 0.1628], ["O", 0.2377, 0.1649, 0.8937], ["O", 0.6326, 0.3347, 0.8001], ["O", 0.8359, 0.5195, 0.1878], ["O", 0.2509, 0.7228, 0.5225]]}, "run_times": ["r²SCAN and HSE06 on the channel's crystal in our DFT code (8 atoms): 26 s on 16 vCPUs (Intel Xeon).", "melt and quench of the insulator on the channel with PET-MAD, 10 runs (239 atoms): 559 to 1,452 s each on 16 vCPUs (AMD EPYC, Intel Xeon).", "r²SCAN relaxation of the stack in our DFT code, 10 runs (239 atoms): 75 to 259 s each on 16 vCPUs (AMD EPYC, Intel Xeon).", "melt, quench and vibrations of the glass with PET-MAD, on its energy's gradient, 6 runs (122 atoms): 3,114 to 6,176 s each on 4 vCPUs (AMD EPYC, Intel Xeon).", "r²SCAN relaxation of the glass in our DFT code, 6 runs (122 atoms): 150 to 490 s each on 16 vCPUs (AMD EPYC, Intel Xeon).", "levels of the glass in our DFT code, once with HSE06 and twice with dielectric-dependent PBE0, 6 runs (122 atoms): 171 to 415 s each on 16 vCPUs (AMD EPYC, Intel Xeon)."]}